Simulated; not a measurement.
{"formula": "BaCuGa6", "space_group": "P4/mmm", "property": "electric field gradients and quadrupole couplings", "method": {"name": "r²SCAN", "program": "dft", "known_error": "In our tests on 74 crystals, 83 quadrupole couplings of various elements lay typically 10% from the measured ones, and within 25% four times in five, though small ones can be far off."}, "caution": "Some of these results are doubtful; see the notes after them.", "structure": {"cell": {"a": 4.46, "c": 7.933}, "sites": [["Ba", "1a", 0, 0, 0], ["Cu", "1b", 0, 0, 0.5], ["Ga", "2h", 0.5, 0.5, 0.1623], ["Ga", "4i", 0, 0.5, 0.3372]], "relaxed_in": "r²SCAN", "starting_structure": "a calculated one from the Alexandria database"}, "values": {"sites": null}, "ground_state": {"method": "r²SCAN", "program": "dft", "energy_above_hull_meV_per_atom": 2, "magnetic_order": "none"}, "notes_on_the_results": {"notes": ["The gradients are for atoms at rest. Vzz is the tensor's principal value of largest size, in 10²¹ V/m², and η its asymmetry. C_Q is the size of eQVzz/h, for ⁶³Cu, which has spin 3/2 and Q = −220 mb (Stone, IAEA, INDC(NDS)-0833, 2021). A site's number counts its element's sites in the structure's order. None is given as a value, since a gradient at Cu didn't settle.", "The gradient at Cu didn't settle, since its Vzz of about +0.42 changes by 0.15 on a coarser mesh of k-points.", "Vzz at other sites: Ba +1.25, Ga1 −0.65, Ga2 −5.39.", "At another element's site that isn't called unsure, a coarser mesh of k-points may change the gradient by up to a quarter, or by 0.04 × 10²¹ V/m² where it is small."]}, "run_times": {"this_property": ["r²SCAN single point with electric field gradients (8 atoms, 2,366 k-points): 14 s on 16 vCPUs (AMD EPYC).", "r²SCAN single point with electric field gradients (8 atoms, 1,152 k-points): 28 s on 4 vCPUs (AMD EPYC).", "Together these used 5.6 vCPU-minutes."]}}